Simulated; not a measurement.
{"formula": "C16H13AuCl4N2", "space_group": "Pc", "property": "orbital make-up of the electronic states", "method": {"name": "r²SCAN+rVV10, with Löwdin's projections of the states", "program": "our DFT code", "known_error": "In our tests on 61 crystals, our DFT code and VASP agreed within 0.05 eV on a centre and 1 point on a share nine times in ten, but another choice of orbitals often changes a share by 10 to 60% of itself, and typically moves a centre by 0.1 eV, or by 0.3 for an early metal's d and 0.7 for a metal's p."}, "notes": ["Our DFT code projects the states on free atoms' orbitals, made orthogonal by Löwdin's method, and our own script averages over energy, so counts and shares are approximate.", "A shell's centre is the mean energy of the middle 80% of its filled states, over all its element's atoms, and its marks are the means around their 10% and 90% points. Its count includes its share of the bonds, so a formally empty shell has one too.", "Energies are from the valence-band top, and states are counted down to −12 eV. A shell may have gaps between its marks, so its centre is a mean and needn't be a level. Weight in a distant band can pull a mark far out, and the centre too.", "The shares of the highest filled and the lowest empty state are means over any states that are degenerate with them. Those within 0.3 eV can differ, since a flatter band nearby can outweigh that state.", "The rest of the states lies in shells that aren't named, such as most elements' outer s, or in no orbital, as between the atoms. Most metals' empty p shells aren't projected on, so their neighbours' counts and shares take in part of that weight.", "These states are calculated without spin–orbit coupling, which would split Au 5d."], "caution": "Some of these results are doubtful; see the notes after them.", "values": {"filled_shells": {"N 2p": {"electrons_per_atom": 3.6, "centre_eV": -5.11, "lower_mark_eV": -10.6, "upper_mark_eV": -1.0}, "H 1s": {"electrons_per_atom": 0.7, "centre_eV": -5.75, "lower_mark_eV": -10.1, "upper_mark_eV": -3.1}, "Au 5d": {"electrons_per_atom": 9.0, "centre_eV": -3.71, "lower_mark_eV": -5.4, "upper_mark_eV": -0.9}, "C 2p": {"electrons_per_atom": 2.8, "centre_eV": -4.68, "lower_mark_eV": -9.6, "upper_mark_eV": -1.0}, "Cl 3p": {"electrons_per_atom": 5.4, "centre_eV": -1.6, "lower_mark_eV": -4.4, "upper_mark_eV": -0.5}}, "shares_within_0.3_eV_of_the_valence_band_top_percent": {"C 2p": 76, "Cl 3p": 19, "Au 5d": 3, "N 2p": 1, "the rest": 1}, "shares_within_0.3_eV_of_the_conduction_band_bottom_percent": {"Cl 3p": 62, "Au 5d": 32, "C 2p": 1, "the rest": 5}, "shares_of_the_highest_filled_state_percent": {"C 2p": 82, "Cl 3p": 14, "Au 5d": 2, "N 2p": 1, "the rest": 1}, "shares_of_the_lowest_empty_state_percent": {"Cl 3p": 62, "Au 5d": 32, "C 2p": 1, "the rest": 5}}, "structure": {"cell": {"a": 9.286, "b": 12.338, "c": 7.509, "beta": 96.61}, "sites": [["N", "2a", 0.0004, 0.1859, 0.0053], ["N", "2a", 0.2094, 0.2812, 0.8432], ["H", "2a", 0.066, 0.1154, 0.6465], ["H", "2a", 0.1298, 0.2362, 0.9093], ["H", "2a", 0.1237, 0.4237, 0.93], ["H", "2a", 0.2515, 0.2026, 0.2156], ["H", "2a", 0.3124, 0.4621, 0.3065], ["H", "2a", 0.4904, 0.1217, 0.3156], ["H", "2a", 0.4949, 0.2447, 0.6175], ["H", "2a", 0.5034, 0.4449, 0.6526], ["H", "2a", 0.5185, 0.0782, 0.8261], ["H", "2a", 0.6428, 0.2307, 0.9312], ["H", "2a", 0.6419, 0.0616, 0.118], ["H", "2a", 0.8786, 0.3039, 0.8634], ["H", "2a", 0.8772, 0.02, 0.7381], ["Au", "2a", 0.7971, 0.3411, 0.3422], ["C", "2a", 0.0018, 0.0964, 0.1081], ["C", "2a", 0.1436, 0.0491, 0.1726], ["C", "2a", 0.1581, 0.0633, 0.6872], ["C", "2a", 0.209, 0.3893, 0.8603], ["C", "2a", 0.2642, 0.1152, 0.2198], ["C", "2a", 0.293, 0.1092, 0.743], ["C", "2a", 0.3078, 0.2275, 0.7579], ["C", "2a", 0.3135, 0.4508, 0.7918], ["C", "2a", 0.3982, 0.0695, 0.2764], ["C", "2a", 0.4136, 0.0424, 0.7843], ["C", "2a", 0.4158, 0.2863, 0.6881], ["C", "2a", 0.4191, 0.3983, 0.7061], ["C", "2a", 0.7421, 0.1894, 0.9811], ["C", "2a", 0.7425, 0.0966, 0.0852], ["C", "2a", 0.8741, 0.2315, 0.9448], ["C", "2a", 0.8736, 0.0501, 0.1513], ["Cl", "2a", 0.0445, 0.331, 0.4176], ["Cl", "2a", 0.5501, 0.3436, 0.2569], ["Cl", "2a", 0.7646, 0.1922, 0.5188], ["Cl", "2a", 0.8284, 0.4894, 0.1653]], "relaxed_in": "r²SCAN+rVV10", "starting_structure": "a measured one from the Crystallography Open Database"}, "ground_state": {"method": "r²SCAN+rVV10", "program": "our DFT code", "energy_above_hull_meV_per_atom": 220, "magnetic_order": "none"}, "notes_on_the_results": {"notes": ["What a shell has below the lowest energy that is counted, as in the 2s bands of N, O and F, is left out, so its count can be short. That limit may run through a band here, so the marks and centres of N 2p and H 1s may depend on it.", "The remaining notes are on the crystal's structure and ground state.", "In our tests on crystals of molecules, so narrow a gap in r²SCAN+rVV10 was typically 25 to 40% narrower than HSE06's."]}, "run_times": {"this_property": ["Our DFT code, r²SCAN+rVV10 single point with density of states (72 atoms, 36 k-points, 240-point k-mesh for the density of states): 10 min on 16 vCPUs (Intel Xeon)."]}}